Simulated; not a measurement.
{"material": "amorphous Al₈₂Sr₁₃Zr₅ oxide", "nominal_atomic_percent": {"Al": 33.33, "O": 59.35, "Sr": 5.28, "Zr": 2.03}, "how_its_cells_were_made": "The learned potential PET-MAD-S 1.6 cooled 6 melts of about 102 atoms (starting temperature 3300 to 3500 K) at 72 to 78 K/ps, with its pressure corrected to DFT's, to 45% of their starting temperature, and then to 300 K in a few ps. VASP, in r²SCAN+rVV10 without spin, then relaxed each glass's atoms and volume at 0 K. Springs kept the hot anions from pairing. So fast a quench leaves more disorder than a real glass has, and the composition may really crystallise or unmix.", "cell": "Number 4 of 6. One cell's values scatter about the glass's.", "atoms_in_the_cell": {"Al": 34, "O": 60, "Sr": 5, "Zr": 2}, "structure": {"method": "A learned potential's quench, last relaxed in r²SCAN+rVV10 by our DFT code.", "cubic_cell_side_angstrom": 10.532, "positions_angstrom": {"Al": [[3.1, 4.26, 7.31], [2.82, 3.04, 4.31], [5.14, 7.68, 5.71], [3.05, 9.87, 9.9], [6.67, 9.96, 5.4], [8.68, 3.49, 6.42], [10.31, 2.96, 8.49], [2.12, 2.35, 9.53], [6.26, 0.89, 2.41], [3.16, 7.02, 10.07], [7.4, 9.58, 0.02], [4.81, 4.56, 3.07], [1.79, 9.23, 4.57], [9.8, 8.56, 6.47], [1.73, 6.79, 7.88], [2.9, 0.61, 3.12], [8.06, 4.84, 9.76], [1.77, 8.38, 1.66], [5.2, 3.08, 8.94], [8.52, 7.17, 0.23], [5.62, 0.48, 8.28], [8.64, 0.39, 7.05], [0.71, 2.41, 1.61], [5.55, 7.91, 9.35], [7.58, 6.96, 5.0], [3.76, 2.2, 1.03], [3.68, 9.05, 7.28], [6.21, 5.09, 7.11], [9.24, 6.2, 7.73], [0.13, 4.1, 4.19], [10.32, 7.08, 3.79], [5.34, 5.05, 0.59], [2.6, 5.93, 4.83], [7.6, 2.09, 10.42]], "O": [[9.41, 1.99, 7.06], [1.26, 0.29, 4.04], [3.73, 3.05, 9.9], [2.59, 6.93, 1.22], [6.34, 9.55, 9.07], [8.51, 7.29, 6.43], [4.78, 6.3, 10.04], [6.89, 9.93, 1.71], [7.48, 5.62, 8.21], [6.93, 3.52, 6.58], [9.07, 3.98, 4.84], [2.76, 0.97, 0.05], [8.66, 6.61, 3.71], [4.19, 8.65, 10.47], [2.75, 9.26, 2.91], [4.54, 3.73, 1.54], [4.51, 0.9, 2.06], [3.7, 7.28, 4.7], [9.76, 9.78, 7.83], [9.75, 4.46, 7.5], [6.88, 0.58, 6.89], [3.86, 10.4, 8.41], [7.29, 2.1, 1.63], [4.76, 4.55, 7.94], [0.16, 7.23, 7.34], [6.89, 7.75, 0.03], [5.0, 9.52, 6.03], [6.43, 4.06, 10.11], [4.85, 1.98, 7.51], [0.25, 7.87, 2.32], [6.54, 8.32, 4.57], [1.78, 3.24, 7.98], [8.59, 9.88, 5.56], [1.48, 9.27, 0.15], [1.04, 3.22, 0.09], [2.45, 5.77, 6.59], [1.22, 3.05, 4.95], [0.2, 8.41, 4.88], [2.05, 5.84, 9.29], [3.18, 4.7, 3.69], [5.77, 3.51, 4.05], [9.11, 8.83, 0.35], [2.62, 8.17, 8.56], [2.33, 9.36, 6.2], [3.64, 1.43, 4.54], [8.37, 0.53, 10.0], [10.42, 3.7, 2.5], [4.94, 7.64, 7.58], [10.45, 0.88, 1.29], [6.15, 6.1, 5.66], [8.85, 3.21, 9.66], [3.7, 3.49, 5.83], [8.32, 5.55, 0.88], [0.87, 5.78, 4.25], [6.1, 1.65, 9.58], [6.45, 0.76, 4.21], [2.36, 2.23, 2.39], [0.62, 1.35, 8.94], [9.44, 6.32, 9.49], [5.72, 5.78, 2.21]], "Sr": [[1.65, 1.19, 6.45], [0.63, 5.46, 0.71], [5.12, 8.14, 2.25], [7.85, 4.21, 2.78], [9.39, 10.1, 3.05]], "Zr": [[10.31, 10.37, 10.06], [5.42, 2.22, 5.56]]}}, "density": {"method": "The volume that VASP's r²SCAN+rVV10 gave after the learned potential's quench.", "known_error": "It was 4% from the measured density (root mean square) in 45 oxide glasses and dense films.", "g_per_cm3": 3.55}, "thermal_conductivity": {"method": "Calculated by the harmonic theory of Allen and Feldman, in r²SCAN+rVV10 without spin, by our plane-wave PAW DFT code. That relaxed the cell's atoms again at its volume, to 0.003 eV/Å, and found its force constants by perturbation theory, at 500 eV and Γ. They were interpolated to 4×4×4 wavevectors, with the long-ranged forces of the Born charges. A mode's diffusivity sums its couplings to the others by the heat flux, and we gave that sum's delta function a Gaussian's standard deviation of 1.4 meV, which is four spacings of the lower half of the modes. The modes have Bose–Einstein statistics, and the structure is frozen at every temperature. Anharmonicity, the long free paths of sound waves, any electrons' heat and a film's interfaces are left out.", "known_error": "It usually reads low, and it failed its check on films. For about 55 bulk oxide glasses at room temperature, it gave a median 0.8 of the measured value, and 0.65 to 1.1 for eight in ten. About a quarter of those were measured as diffusivities, which we multiplied by our own heat capacities. For 19 oxide and nitride films the median was 0.8 too, but that range was 0.5 to 1.6, and it predicted the changes between one laboratory's films no better than assuming none. In–Zn and In–Ga–Zn oxides read 0.45 to 0.75, and no oxide of Hf or Zr could be checked. Other temperatures are nearly unchecked, and the cold values can be much lower still, as Si₃N₄'s was at 100 K.", "cautions": ["Some of these results are doubtful; see the notes after them."], "at_300_k_w_per_m_k": 1.2, "along_x_y_and_z_at_300_k_w_per_m_k": [1.16, 1.27, 1.17], "by_temperature_w_per_m_k": {"100 K": 0.492, "150 K": 0.749, "200 K": 0.946, "250 K": 1.09, "300 K": 1.2, "400 K": 1.34, "500 K": 1.42, "600 K": 1.47}, "notes_on_the_results": {"cautions": ["In this cell, some interpolated modes away from Γ are imaginary, and are left out."]}}, "dielectric_response": {"method": "Perturbation theory in r²SCAN+rVV10 by our DFT code, on a shifted 2×2×2 mesh, with the ions' part from the harmonic modes at Γ. One soft mode can dominate that part in a cell.", "known_error": "These weren't themselves checked against measurements. In 356 oxide cells both constants were a median 2% above those of a method in VASP, whose static constant erred by about 25% against measured oxides. That one was 1.6 to 1.8 times too high for five of nine films with much La or Zr, and only 0.4 to 0.6 of the four highest measured constants, those of Nb₂O₅, SrTa₂O₆, LaLuO₃ and a bismuth borate.", "electronic_dielectric_constant": 2.97, "static_dielectric_constant": 10.1, "mean_born_charges_e": {"Al": 2.72, "O": -1.91, "Sr": 2.5, "Zr": 4.7}}, "run_times": ["r²SCAN+rVV10 relaxation, perturbation theory with a field and Allen–Feldman sums in our DFT code (101 atoms): 348 s on 16 vCPUs (AMD EPYC)."]}